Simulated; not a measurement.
{"film": "amorphous In–Ga oxide (In:Ga = 1:5)", "defect": "an oxygen vacancy", "method": "Plane-wave PAW DFT in VASP 6.6.1, with the potentials In_d, Ga_d_GW, Zn, O and H, at 450 eV, in a periodic amorphous cell of about 72 metal atoms, made self-consistent at the one k-point (¼, ¼, ¼). Each run begins with a rough one in PBEsol, which in a charged cell gives a BRMIX warning, as it starts from neutral atoms. Every run is a single point at a structure that r²SCAN relaxed in our DFT code, in a cell that a learned potential had quenched. A defect's structure is a minimum from a search about one site. It needn't be the lowest there, nor its charge the stable one. The cell has one defect for about 100 O, and a uniform background cancels any charge. Its O are matched to the perfect film's by the least movement, which also names any vacant site, and a distance from the defect is from the nearest of that site and its H. The O K edge is the absorption of X-rays by one O's 1s electron, in the dipole approximation, as the mean of three polarisations. The cell is made self-consistent, without spin, with a whole 1s electron or half of one taken from that O and from the cell, in the meta-GGA r²SCAN or LAK. With that density held, the empty levels are found at four special k-points. A line's energy is its level, plus the cost in total energy of the whole hole in the same functional, plus one constant for each method, which puts crystalline ZnO's highest peak at 537.6 eV, the median of seven published spectra, which span 1.1 eV. Lines are Gaussians, 1 eV wide at half height, and there are no vibrations or excitations of a second electron. Everything is for 528 to 548 eV. The edge is where the cross-section first reaches 0.25 Mb, the mean energy is weighted by it, and a peak is a maximum that stands out by 3% of the highest. An initial-state shift is the depth of r²SCAN's 1s level with no hole, less the mean in the perfect cell. For that, the levels of the half of the atoms that lie furthest from the defect are aligned with the perfect cell's. The O is the hydroxyl's, or at a vacancy the one within 4 Å whose level the vacancy changes most, up or down. It's compared with the O at the same site of the perfect film. A film's spectrum would be the mean over all its O. In, Ga and Zn count as bonded to O within 2.65, 2.35 and 2.5 Å, and to H within 2.45, 2.2 and 2.25, and H to O within 1.3.", "film's_making": "The film is modelled by 8 cubic, periodic and stoichiometric cells of 180 atoms, with no surface and no hydrogen of their own. A learned potential cooled each from a melt, at 10 K/ps from 1,900 to 700 K, at no pressure. r²SCAN relaxed the cells to zero pressure, though a cube keeps a shear stress of about 1 GPa, and aged them: it put a vacancy (neutral, and +2) or a proton at each O, or a hydride beside each metal atom, relaxed, undid that and relaxed again, and kept any form that was over 0.04 eV lower with no O–O or metal–metal bond. A wider search can still find lower ones. A sputtered or ALD film isn't made so, and its structure may differ.", "known_errors": "At three sites in r²SCAN with a whole hole, a 3×3×3 mesh in place of the four k-points changed the cross-section by 1% on average, and moved the edge and peaks by at most 0.1 eV, though a faint peak can come or go. No larger cell was tried, and no second code has repeated a spectrum.", "lab_check": "Six measured peaks of crystalline β-Ga₂O₃, In₂O₃ and Mg(OH)₂ were compared with our nearest ones. On the scale that we had fixed beforehand, from the highest peaks of ZnO and MgO, r²SCAN's with a whole hole were 1.0 eV off on average, or 30% of the peaks' spacing, which misses our bar of 15%. That matched different peaks of MgO, so after seeing the spectra we set the scale here on ZnO alone. On it the miss is 0.5 eV (15%) with a whole hole in either functional, which is no fresh test. Half a hole does as well on the oxides, but gives no separate first peak in the hydroxide. The heights weren't checked, and we found no measured spectrum of a film like these or of a defect.", "series": "O K edges: oxygen vacancies in amorphous In–Ga oxide (In:Ga = 1:5)", "cell": {"name": "cell 8, site 111", "atoms_with_no_defect": "In12 Ga60 O108", "side_Å": 12.98, "film's_density_g/cm³": 5.5}, "charge": "0", "metals_about_the_vacant_site_in_the_perfect_film": "Ga3", "atoms_within_4_Å_of_the_defect_or_described_below,_by_their_numbers_in_this_cell,_xyz_in_Å": "the vacant site: 0.00 0.00 0.00; Ga 24: -1.38 -0.29 -0.15; Ga 45: 0.29 1.59 -0.59; O 159: 1.28 0.47 1.83; O 119: 2.09 0.99 -0.98; Ga 28: 1.30 -1.42 1.97; O 131: -1.92 -0.32 -1.95; O 113: -2.50 0.83 1.00; O 115: 0.84 -2.69 0.57; O 155: -1.49 2.28 -1.09; O 75: -2.17 -1.97 0.39; O 147: -0.04 2.84 1.07; Ga 39: 2.94 0.75 0.70; O 152: -0.49 -1.41 2.73; Ga 63: 0.47 1.91 2.60; Ga 67: -2.07 2.62 0.66; O 80: 3.02 -1.11 1.14; Ga 65: -1.15 0.33 -3.49; In 4: -0.94 -3.59 -0.32; O 173: 0.67 3.45 -1.34; O 121: -1.16 1.47 3.40", "about_this_form": ["The film doesn't go back once this defect is undone, so its changes include a lasting rearrangement."], "O": "atom 155", "is": "the most changed O within 4 Å", "neighbours_(and_how_many_O_each_metal_has)": "Ga at 1.88 Å (5 O), Ga at 1.89 Å (5 O), Ga at 1.98 Å (4 O)", "from_the_defect_Å": 2.93, "in_the_perfect_film": "Ga at 1.88 Å (5 O), Ga at 1.91 Å (5 O), Ga at 1.95 Å (5 O)", "moved_from_there_Å": 0.2, "initial-state_shift_in_r²SCAN_eV": -0.89, "of_which_the_change_from_the_perfect_film_eV": -0.47, "absorption_in_the_perfect_film": {"cross-section_in_Mb_at_every_0.5_eV_from_528_eV": {"r²SCAN, whole hole": "0.00 0.00 0.00 0.00 0.00 0.00 0.01 0.05 0.12 0.29 0.62 0.91 0.98 0.98 0.87 0.59 0.50 0.53 0.52 0.57 0.70 0.82 0.87 0.81 0.72 0.72 0.76 0.80 0.82 0.81 0.80 0.65 0.49 0.41 0.35 0.32 0.31 0.29 0.25 0.24 0.26", "r²SCAN, half a hole": "0.00 0.00 0.00 0.00 0.00 0.01 0.02 0.06 0.13 0.27 0.50 0.74 0.93 1.04 0.95 0.69 0.60 0.57 0.56 0.61 0.69 0.81 0.91 0.89 0.84 0.84 0.89 0.95 0.95 1.08 1.14 0.90 0.67 0.55 0.49 0.46 0.40 0.34 0.31 0.31 0.32", "LAK, whole hole": "0.00 0.00 0.00 0.00 0.00 0.00 0.02 0.06 0.14 0.32 0.62 0.85 0.90 0.92 0.83 0.57 0.49 0.53 0.51 0.54 0.65 0.77 0.82 0.78 0.71 0.69 0.72 0.76 0.77 0.78 0.81 0.68 0.51 0.42 0.34 0.31 0.31 0.28 0.24 0.24 0.26"}, "peaks_in_eV_(and_Mb)": {"r²SCAN, whole hole": "534.3 (0.98), 538.9 (0.87), 541.9 (0.82)", "r²SCAN, half a hole": "534.6 (1.04), 539.1 (0.92), 542.8 (1.16)", "LAK, whole hole": "534.5 (0.92), 539.0 (0.82), 542.9 (0.81)"}, "edge_eV": {"r²SCAN, whole hole": 532.41, "r²SCAN, half a hole": 532.43, "LAK, whole hole": 532.35}, "mean_energy_eV": {"r²SCAN, whole hole": 539.15, "r²SCAN, half a hole": 539.62, "LAK, whole hole": 539.19}}, "absorption_with_the_defect": {"cross-section_in_Mb_at_every_0.5_eV_from_528_eV": {"r²SCAN, whole hole": "0.00 0.00 0.00 0.00 0.01 0.02 0.08 0.20 0.34 0.42 0.46 0.48 0.57 0.78 0.80 0.60 0.54 0.64 0.65 0.60 0.66 0.78 0.87 0.87 0.85 0.77 0.76 0.84 0.90 0.85 0.63 0.45 0.40 0.41 0.39 0.36 0.32 0.30 0.28 0.28 0.31", "r²SCAN, half a hole": "0.00 0.00 0.00 0.01 0.03 0.06 0.15 0.28 0.37 0.43 0.44 0.45 0.57 0.77 0.76 0.60 0.64 0.70 0.64 0.62 0.67 0.75 0.87 0.97 0.94 0.87 0.91 1.02 1.21 1.16 0.83 0.62 0.57 0.55 0.52 0.46 0.40 0.36 0.34 0.36 0.38", "LAK, whole hole": "0.00 0.00 0.00 0.00 0.01 0.03 0.09 0.22 0.34 0.39 0.43 0.44 0.55 0.76 0.76 0.58 0.53 0.62 0.61 0.57 0.62 0.73 0.83 0.85 0.83 0.74 0.71 0.78 0.87 0.85 0.64 0.46 0.41 0.40 0.39 0.35 0.31 0.29 0.27 0.28 0.31"}, "peaks_in_eV_(and_Mb)": {"r²SCAN, whole hole": "534.7 (0.83), 536.8 (0.66), 539.2 (0.88), 542.1 (0.90)", "r²SCAN, half a hole": "534.7 (0.80), 536.4 (0.70), 539.6 (0.97), 542.2 (1.24)", "LAK, whole hole": "534.7 (0.80), 536.7 (0.63), 539.4 (0.85), 542.2 (0.89)"}, "edge_eV": {"r²SCAN, whole hole": 531.64, "r²SCAN, half a hole": 531.37, "LAK, whole hole": 531.6}, "mean_energy_eV": {"r²SCAN, whole hole": 539.25, "r²SCAN, half a hole": 539.58, "LAK, whole hole": 539.28}}, "change_from_the_perfect_film_eV": {"edge": {"r²SCAN, whole hole": -0.77, "r²SCAN, half a hole": -1.07, "LAK, whole hole": -0.75}, "mean energy": {"r²SCAN, whole hole": 0.1, "r²SCAN, half a hole": -0.05, "LAK, whole hole": 0.09}}, "run_times": ["r²SCAN ground state, with core levels and field gradients, in VASP, 2 runs (179 to 180 atoms): 669 to 735 s each on 16 vCPUs (AMD EPYC, Intel Xeon).", "r²SCAN single point with a core hole, and its absorption at that density, in VASP, 2 runs (179 to 180 atoms): 2,288 to 3,106 s each on 16 vCPUs (AMD EPYC).", "r²SCAN single point with half a core hole, and its absorption at that density, in VASP, 2 runs (179 to 180 atoms): 1,863 to 2,010 s each on 16 vCPUs (AMD EPYC, Intel Xeon).", "LAK single point with a core hole, and its absorption at that density, in VASP, 2 runs (179 to 180 atoms): 3,101 to 3,194 s each on 16 vCPUs (AMD EPYC).", "LAK ground state, with core levels and field gradients, in VASP, 2 runs (179 to 180 atoms): 543 to 1,049 s each on 16 vCPUs (AMD EPYC, Intel Xeon)."]}